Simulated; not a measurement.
{"formula": "K3Pm2SmO6", "space_group": "C2/m", "property": "refractive index and optical absorption", "method": {"name": "r²SCAN by independent particles, moved to HSE06's gap, without excitons, local fields, phonons or spin–orbit coupling", "program": "our DFT code", "known_error": "We have no test with 4f electrons held in the core, and in our tests on 54 other crystals with direct gaps over 1.2 eV, it missed the refractive index measured below the gap by 3% on average."}, "notes": ["The 4f electrons of Pm and Sm are held in the core, so every transition from or to them is missing, and the real crystal can absorb light below these onsets.", "Coordinates of k are in the reciprocal axes of the conventional cell.", "The remaining notes are on the crystal's structure and ground state.", "Pm and Sm are calculated as trivalent, with their 4f electrons held in the core, so those moments and levels are left out. Their PAW files are pslibrary's, regenerated with an added f projector that was set by agreement with VASP.", "Sm's empty 4f level may really lie below the conduction band, and narrow the gap.", "The gap in r²SCAN is usually too narrow, unless a real 4f level lies inside it."], "structure": {"cell": {"a": 6.2, "b": 10.738, "c": 6.564, "beta": 108.35}, "sites": [["K", "2a", 0, 0, 0], ["K", "4g", 0, 0.3337, 0], ["Pm", "4h", 0, 0.1667, 0.5], ["Sm", "2d", 0, 0.5, 0.5], ["O", "4i", 0.2325, 0, 0.6913], ["O", "8j", 0.2294, 0.3343, 0.6914]], "relaxed_in": "r²SCAN", "starting_structure": "a calculated one from the Alexandria database"}, "values": {"refractive_index_at_long_wavelengths": 1.83, "electronic_permittivity": 3.36, "refractive_index_at_589_nm": 1.86, "refractive_index_at_589_nm_by_polarisation": {"perpendicular to the ab plane": 1.8, "along a": 1.89, "along b": 1.89}, "birefringence_at_long_wavelengths": 0.087, "birefringence_at_589_nm": 0.095, "abbe_number": 38, "onset_of_direct_absorption_at_1_per_μm_eV": 5.34, "onset_above_band_gap_eV": 0.11, "onset_of_direct_absorption_at_10_per_μm_eV": 5.56, "direct_absorption_at_589_nm_per_μm": 0, "efficiency_of_an_ideal_solar_cell_0.5_μm_thick_by_direct_absorption_percent": 0.0}, "ground_state": {"method": "r²SCAN", "program": "our DFT code", "energy_above_hull_meV_per_atom": 0, "magnetic_order_without_4f_moments": "none"}, "notes_on_the_results": {"notes": ["Every transition is moved up by 1.03 eV, which makes the least direct gap 5.33 eV, as in HSE06. The band gap in HSE06 is 5.23 eV, and without phonons nothing is absorbed between the two.", "The transition across r²SCAN's least direct gap, at the zone-boundary point k = (0.5, 0.5, −0.5), is allowed: its Kane energy 2|p|²/m is 1.09 eV, as a mean over polarisations. That is summed over the 3 transitions within about 0.03 eV of the lowest. Another strong transition lies only 0.07 eV higher, and isn't counted.", "The polarisations' onsets lie close together: their spread, from where one reaches 1 per μm to where all do, is 0.06 eV.", "Up to 12 eV, the mean ε₂, smoothed by 0.1 eV, has peaks of 2.9 at 6.7 eV, 3.8 at 8.2 eV and 4.3 at 10.6 eV.", "The onsets share the error of HSE06's gap. In our tests on crystals other than halides to which it gave 4 to 6 eV, HSE06 missed 14 measured band gaps by 0.4 eV on average, nearly always too narrow, and 28 edges of absorption by as much, either way."]}, "run_times": {"this_property": ["Our DFT code, HSE06 single point with band energies (12 atoms, 3×3×3 k-mesh, bands at 7 k-points): 2.5 min on 16 vCPUs (Intel Xeon).", "Our DFT code, r²SCAN single point with independent-particle optics, 2 runs (12 atoms, 100 k-points): 44 s (1 k-point for the optics, 39 empty bands) and 17 min (57 empty bands, k·p interpolation between the k-points) on 4 vCPUs (Intel Xeon).", "Together these used 1.9 vCPU-hours."]}}